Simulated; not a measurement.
{"formula": "Al2W3O12", "space_group": "Pbcn", "property": "relaxed structure and ground state", "method": {"name": "SCAN", "program": "VASP 6.6.1", "in_general": "The crystal is relaxed with density functional theory in VASP, a plane-wave PAW code, using SCAN, a meta-GGA functional, with spin. DFT starts from a learned potential's guess (PET-MAD or PET-OMat) where that lies near the starting structure, and from the starting structure too where the guess goes far. A few collinear magnetic orders are tried wherever a moment survives, and the relaxation keeps the starting symmetry unless such an order lowers it. All this is at 0 K, for perfectly ordered crystals, without zero-point energy, spin–orbit coupling, a Hubbard U or long-range dispersion forces. VASP gives the energies, forces and stresses, and our own optimiser moves the atoms and the cell, with the stress corrected for the finite cutoff."}, "values": {"volume_Å3_per_atom": 15.22, "density_g_per_cm3": 5.12, "formation_energy_eV_per_atom": -2.597, "band_gap_eV": 5.08, "least_direct_gap_eV": 5.14, "magnetic_order": "none"}, "structure": {"cell": {"a": 12.543, "b": 9.037, "c": 9.131}, "sites": [["Al", "8d", 0.1199, 0.2502, 0.0351], ["W", "4c", 0, 0.5239, 0.25], ["W", "8d", 0.1448, 0.1028, 0.3793], ["O", "8d", 0.0202, 0.1817, 0.4235], ["O", "8d", 0.0633, 0.3649, 0.8826], ["O", "8d", 0.0973, 0.41, 0.1663], ["O", "8d", 0.1393, 0.0905, 0.9068], ["O", "8d", 0.172, 0.1356, 0.1919], ["O", "8d", 0.2438, 0.1824, 0.4918]], "relaxed_in": "SCAN", "starting_structure": "a calculated one from the Materials Project", "before_relaxation": {"space_group": "Pbcn", "cell": {"a": 12.608, "b": 9.087, "c": 9.165}, "sites": [["Al", "8d", 0.1197, 0.2502, 0.035], ["W", "4c", 0, 0.524, 0.25], ["W", "8d", 0.1449, 0.1025, 0.3806], ["O", "8d", 0.02, 0.1808, 0.4262], ["O", "8d", 0.0644, 0.365, 0.8827], ["O", "8d", 0.0966, 0.4091, 0.1653], ["O", "8d", 0.14, 0.0914, 0.9075], ["O", "8d", 0.1708, 0.1366, 0.1924], ["O", "8d", 0.2445, 0.1818, 0.4933]]}}, "notes_on_the_results": {"notes": ["Relaxed Al₂W₃O₁₂: space group Pbcn, 68 atoms in the primitive cell, 15.22 Å³ per atom, 5.12 g/cm³", "Neighbours: Al has 6 O at 1.86 to 1.90 Å [AlO₆ octahedron]. W1 and W2 have 4 O at 1.76 to 1.77 Å [WO₄ tetrahedron]. O1, O2, O3, O4, O5 and O6 have 1 W at 1.76 to 1.77 Å and 1 Al at 1.86 to 1.90 Å (W–O–Al 139 to 175°). The shortest Al–W distance is 3.43 Å.", "Formation energy: −2.597 eV per atom, from fcc Al (space group Fm-3m), bcc W (space group Im-3m) and O₂ molecules.", "Magnetism: no moments survive from a start with parallel spins.", "Band gap (SCAN): 5.08 eV, indirect, from Γ to a point near k = (0, 0.42, 0). At their nearest, the two edges' k-points lie 0.29 Å⁻¹ apart. The least direct gap is 5.14 eV, at a point near k = (0, 0.18, 0). Here k is in the reciprocal axes of the conventional cell."]}, "run_times": {"this_calculation": ["The learned potential PET-MAD, first guess at the structure, which DFT may not use (68 atoms): 32 s on 4 vCPUs (AMD EPYC).", "VASP, SCAN single point, 2 runs (68 atoms): 32 min (4 k-points, spin-polarised, light settings) and 33 min (24 k-points) on 16 vCPUs (AMD EPYC).", "The learned potential PET-OMat, finite-difference Hessian to precondition DFT's relaxation (68 atoms): 35 s on 4 vCPUs (AMD EPYC).", "VASP, SCAN relaxation (68 atoms, 4 k-points, 8 steps): 2.5 h on 16 vCPUs (AMD EPYC).", "VASP, SCAN single point with band energies (68 atoms, 8 k-points, bands at 70 k-points): 2.5 h on 16 vCPUs (AMD EPYC).", "Together these used 96 vCPU-hours."]}}